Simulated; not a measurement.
{"formula": "Ca2MgSnCl8", "space_group": "P2/m", "property": "Bader charges", "method": {"name": "r²SCAN+rVV10, with Bader's analysis of the density", "program": "our DFT code", "known_error": "In our tests on over 100 crystals, our DFT code's and VASP's mean charges of an element differed by 0.01 e in the median, and by about 0.3 e at most, in perchlorates, where our DFT code's match a calculation with all the electrons."}, "notes": ["Sites are numbered by element in the order of the structure's list, and are given only where an element's atoms differ by 0.05 e or more.", "A Bader charge is not an oxidation state: in a salt it's usually smaller, and in an alloy it also counts how the atoms share the space.", "Our own script averages the atoms' charges, and gives any maximum of the density on a bond between two like atoms of a non-metal or metalloid to those atoms.", "The values leave out spin–orbit coupling.", "The remaining notes are on the crystal's structure and ground state.", "The gap of a halide in r²SCAN+rVV10 is typically 25 to 35% too narrow, by our tests."], "values": {"mean_charges_e": {"Ca": 1.61, "Mg": 1.75, "Sn": 1.38, "Cl": -0.79}, "charges_of_unlike_sites_e": {"Cl1": -0.82, "Cl2": -0.76, "Cl3": -0.79}, "mean_basin_volumes_Å3": {"Ca": 13.2, "Mg": 5.7, "Sn": 22.4, "Cl": 32.6}}, "structure": {"cell": {"a": 6.079, "b": 8.176, "c": 6.373, "beta": 90.18}, "sites": [["Ca", "2i", 0, 0.2397, 0], ["Mg", "1g", 0.5, 0, 0.5], ["Sn", "1h", 0.5, 0.5, 0.5], ["Cl", "2m", 0.2511, 0, 0.824], ["Cl", "2n", 0.2349, 0.5, 0.8565], ["Cl", "4o", 0.2681, 0.223, 0.345]], "relaxed_in": "r²SCAN+rVV10", "starting_structure": "a calculated one from the Alexandria database"}, "ground_state": {"method": "r²SCAN+rVV10", "program": "our DFT code", "energy_above_hull_meV_per_atom": 39, "magnetic_order": "none"}, "run_times": {"this_property": ["Our DFT code, r²SCAN+rVV10 single point with Bader charges (12 atoms, 108 k-points): 6 s on 16 vCPUs (AMD EPYC)."]}}